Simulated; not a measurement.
{"formula": "Cs2Mg2W3O12", "space_group": "P2_13", "property": "band gap under pressure", "method": {"name": "r²SCAN, from cells of slightly less and more volume with the shape and atoms relaxed, at 0 K", "program": "dft", "known_error": "In our tests of r²SCAN on nine mostly stiff crystals without moments, the gap's dE/d ln V was on average 1.0 eV from the measured one and its dE/dP 7 meV per GPa, though a soft crystal's error per GPa can be many times that."}, "notes": ["The slopes leave out spin–orbit coupling, which can change them.", "The remaining notes are on the crystal's structure and ground state.", "In a wide-gap oxide of Ti, V, Nb, Ta, Mo or W, the gap in r²SCAN is typically 0 to 15% below the measured edge of absorption, by our tests."], "caution": "Some of these results are doubtful; see the notes after them.", "structure": {"cell": {"a": 10.913}, "sites": [["Cs", "4a", 0.0719, 0.0719, 0.0719], ["Cs", "4a", 0.2925, 0.2925, 0.2925], ["Mg", "4a", 0.5872, 0.5872, 0.5872], ["Mg", "4a", 0.8634, 0.8634, 0.8634], ["W", "12b", 0.0516, 0.7238, 0.1265], ["O", "12b", -0.0006, 0.0708, 0.3547], ["O", "12b", 0.0136, 0.9627, 0.8005], ["O", "12b", 0.0281, 0.8028, 0.2671], ["O", "12b", 0.0794, 0.2078, 0.7311]], "relaxed_in": "r²SCAN", "starting_structure": "a measured one from the Crystallography Open Database"}, "values": {"gap_slope_with_pressure_meV_per_GPa": 19.9, "gap_slope_with_log_volume_eV": -0.87, "least_direct_gap_slope_with_log_volume_eV": -1.08, "hydrostatic_bulk_modulus_GPa": 43.7}, "ground_state": {"method": "r²SCAN", "program": "dft", "energy_above_hull_meV_per_atom": 0, "band_gap_eV": 5.39, "band_gap_with_spin_orbit_eV": 5.37, "magnetic_order": "none"}, "notes_on_the_results": {"notes": ["With 2% less and more volume (steps of 0.02 in ln V), and the shape and atoms relaxed, the pressure changes by +0.90 and −0.85 GPa, which is a bulk modulus of 43.7 GPa.", "The r²SCAN gap changes by +16 meV when squeezed and by −18 meV when stretched, so dE/d ln V is −0.87 eV and dE/dP is 19.9 meV per GPa.", "The least direct gap changes by +21 meV when squeezed and by −22 meV when stretched, so its dE/d ln V is −1.08 eV and its dE/dP is 24.7 meV per GPa.", "A slope of under 1 eV in the volume is within the method's error, so even its sign is unsure."]}, "run_times": {"this_property": ["r²SCAN relaxation in a fixed cell, 3 runs (76 atoms, 32 k-points): from 35 s to 95 s (both of those: 5 steps) on 16 vCPUs, summing to 3.2 min.", "r²SCAN single point with band energies, 3 runs (76 atoms, 3×3×3 k-mesh, bands at 26 k-points): 34 s to 1.8 min each on 16 vCPUs, summing to 3.0 min.", "Together these used 99 vCPU-minutes."]}}